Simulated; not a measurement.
{"what": "the O 1s, Ga 2p and Al 2p XPS lines at a defect", "defect": "a dangling bond on Ga, backed by three N", "passivant": "OH", "place": "0.8 Å into the Al₀.₂₅Ga₀.₇₅N from interface 1, the Ga face, (0001), of Al₀.₂₅Ga₀.₇₅N under Al₂O₃", "stack": "Al₂O₃ on Al₀.₂₅Ga₀.₇₅N(0001)", "series": ["XPS lines: one dangling bond's passivants (at H159, a dangling bond on Ga, backed by three N) in a stack of Al₂O₃ on Al₀.₂₅Ga₀.₇₅N(0001), by the passivant"], "model": "The clean cell has 285 atoms and is 11.5 × 11.5 Å in the plane. It repeats 13 Å of Al₀.₂₅Ga₀.₇₅N and 11 Å of amorphous Al₂O₃, with no vacuum. The cell is a periodic stack of 13 Å of Al₀.₂₅Ga₀.₇₅N(0001), at GaN's r²SCAN lattice in the plane, and 11 Å of amorphous Al₂O₃, of about 3.2 g/cm³. The alloy's Al atoms lie at random, while its band edges are those of an ordered crystal. The channel's two faces have 12 N–Al, 10 Ga–O, 4 Al–O, 3 N–H and 1 Ga–H bonds. The film has just enough oxygen to close every shell. The learned potentials NEP89 and PET-MAD melted the film and cooled it over about 110 ps, with restraints that kept the faces' chosen bonds, the layers and a small dipole, and hindered its crystallising. It was chosen from several such quenches for a clean gap and a weak field in the channel, in r²SCAN, as Al₂O₃ on GaN(0001), whose elements were then changed. r²SCAN made and undid 24 defects in it, to let it settle, and relaxed its atoms and its period. A real interface has many local structures, and this is only one model. The disorder of so small a cell leaves a built-in field of about 0.6 V/nm in the film, in HSE06, which shifts its levels with depth. The Al₂O₃ has partly ordered, following the crystal, with its O in five planes, so it is no true glass, though its band edges are taken as the glass's.", "method": "XPS binding energies by ΔSCF in VASP 6.6.1, with plane waves to 420 eV and PAW potentials, in the screened hybrid HSE06, the meta-GGA r²SCAN and the GGA PBEsol, each self-consistent. A binding energy is the total energy with one core electron taken from one atom, less the ground state's, with the atoms held. The valence electrons relax about the hole. The hole is spherical and has no spin, and the other core electrons are frozen, so there are no multiplets, spin–orbit splittings, satellites or widths. The structures were relaxed beforehand in our DFT code's HSE06. The runs have the one k-point (¼, ¼, ¼). The electron leaves the cell, and the hole's periodic images are removed by this study's own solution of Komsa and Pasquarello's model, with the layers' calculated optical permittivities. That leaves a lone hole at its nearest interface, with the thick layer on each side going on for ever, and with any layer of under 8.5 Å between them as it is. No layer has free carriers. The defect has the lowest form that a search found near its site, from starts that were built by rule or proposed by learned potentials. It's named as it was built, and its bonds show what it became. Only a few of the added and near atoms have a hole. Most near ones were picked for a bond to an added atom or for the largest change of their potential in our DFT code, so they aren't typical. Each charge has the spin that a search for lower electronic states found in our DFT code, and keeps it with the hole. Of the charges that stayed at the defect, those given are up to three that HSE06 has lowest as the Fermi level crosses the gap of Al₀.₂₅Ga₀.₇₅N, with the one at its top, and the neutral one of a bare O vacancy. None under −4 was tried, and those over +4 only for some impurities and added protons. The defect's own images are removed by that model too, with static permittivities, and its cell is lined up with the clean stack at the far atoms. The PAW files are Al_GW, Ga_d, H, N and O. VASP's warning from BRMIX comes once, as a charged cell's run starts from neutral atoms' densities, and is harmless there. Where mixing didn't settle, a run went on by direct minimisation, and any error from FEXCP is that first try's.", "known_errors": "Against measurements, this study's HSE06 values (r²SCAN's at metals) were off on average by 0.32 eV (28.4%) in 55 shifts of atoms at interfaces or defects (with the right sign in 50 of the 51 of 0.3 eV or more), 0.33 eV (12.1%) in 16 shifts between layers (with the right sign in 16 of the 16 of 0.3 eV or more) and 0.42 eV (42% of a typical shift of 1 eV) in 38 lines counted from another element's or from a metal's Fermi level. Our marks are 25% with nine right signs in ten for each of the first two groups, and 0.5 eV for the third. By those, the first misses. Without GeO₂'s values, whose miss led us to change Ge's PAW file, the first group was 0.29 eV (26.6%) off, and the first misses. 49 more measured values have no calculated one. A measured peak's assignment to a bonding is itself often inferred, and some were measured on another shell, as Ga's and Ge's 3d. Of the shifts in the first two groups, O's 12 were 0.50 eV (32.1%) off; Ga's 6 were 0.39 eV (55%) off, too small. As a test of the frozen core, HSE06's shifts between gas molecules were set against all-electron ΔSCF in PySCF: O 1s was, on average over 15 shifts, 0.02 eV (1%) off; Ga 2p was, on average over 2 shifts, 0.08 eV (5%) too large; Al 2p was, on average over 2 shifts, 0.15 eV (12%) off. In r²SCAN, a cell of twice the area moved six shifts in three clean stacks by up to 0.04 eV (4% of a shift of 1 eV), and a 4 × 4 mesh of k-points by up to 0.01. A shift between two layers includes this model's interface dipole. Its error can only be judged from the band offsets, which have the functional's own error too. In our DFT code's HSE06 its barrier for holes from Al₀.₂₅Ga₀.₇₅N into amorphous Al₂O₃, at its (0001) face, is 0.77 eV (77%) under the median of 2 laboratories' measurements. Over this study's defects the size checks average 0.02, 0.03 and 0.07 eV at charges 0, ±1 and ±2 (about 9, 3 and 6% of the initial-state changes), though far-reaching forms have none. At ±3 and ±4, where few have one, the correction for the defect's images averages 0.4 eV (25%). No higher charge has one, so those are the least sure. ", "conventions": "A shift is positive where the binding energy is higher, and counts from a layer's mean line in the clean stack: O 1s from that of the amorphous Al₂O₃ and Ga 2p and Al 2p from that of the Al₀.₂₅Ga₀.₇₅N. A mean line is that of the layer's regular inner atoms, with their mean initial state and the mean screening of up to three of them. A shift's initial-state part is that of the core's Kohn–Sham level in the ground state, and its final-state part is the rest, which comes from how the hole is screened. Each binding energy is calculated as a difference from the same line in a gas, and put on an absolute scale by the measured O 1s at 539.9 eV in H₂O (as given in Huang, J. Chem. Theory Comput., 20, 7990, 2024) and Al 2p at 79.33 eV in Al(C₅H₇O₂)₃ (as given in Schaaf, Lawrence Berkeley Laboratory preprint LBL-4176, 1975, on an old scale that is probably about 0.2 eV low). A shift uses no measured value. The valence edge of Al₀.₂₅Ga₀.₇₅N is its bulk's, at the layer's middle in the clean stack, in each functional's own bands, and a crystal's includes spin–orbit coupling. Its distance from this cell's last filled level is our DFT code's, with r²SCAN's for PBEsol. A measurement from the Fermi level is higher by that level's height over the edge. An IAO charge is an atom's charge in our DFT code's intrinsic atomic orbitals, in HSE06, without the hole. Atoms keep their numbers in the clean stack. A depth counts from the plane that divides two layers, which an interface's own atoms can lie on either side of. Interface 1 is the Ga face, (0001), of Al₀.₂₅Ga₀.₇₅N under Al₂O₃. Interface 2 is the N face, (000-1), of Al₀.₂₅Ga₀.₇₅N under Al₂O₃. Added atoms follow the last. A change is an atom's binding energy with the defect, less its own in the clean stack. Places in Å count from the defect's centre, with z across the layers.", "mean_lines_of_the_clean_stack": [{"line": "Al 2p", "layer": "Al₀.₂₅Ga₀.₇₅N", "inner_atoms": 11, "of_which_a_hole_counts_in_the_mean": 1, "shift_eV": "the zero", "Al 2p binding energy from the valence edge of Al₀.₂₅Ga₀.₇₅N, eV": {"HSE06": 71.44, "r²SCAN": 71.99, "PBEsol": 72.3}, "standard_deviation_of_their_initial_state_shifts_in_PBEsol_eV": 0.08, "slope_of_the_layer's_initial_state_shifts_along_z_in_PBEsol_eV_per_nm": -0.04, "part of the line that is screening by the other layers, in the continuum model, eV": 0.04}, {"line": "Ga 2p", "layer": "Al₀.₂₅Ga₀.₇₅N", "inner_atoms": 34, "of_which_a_hole_counts_in_the_mean": 1, "shift_eV": "the zero", "Ga 2p binding energy from the valence edge of Al₀.₂₅Ga₀.₇₅N, less that of gaseous GaCl₃ from the vacuum, eV": {"HSE06": -11.24, "r²SCAN": -10.66, "PBEsol": -10.32}, "standard_deviation_of_their_initial_state_shifts_in_PBEsol_eV": 0.05, "slope_of_the_layer's_initial_state_shifts_along_z_in_PBEsol_eV_per_nm": -0.04, "part of the line that is screening by the other layers, in the continuum model, eV": 0.03}, {"line": "Al 2p", "layer": "amorphous Al₂O₃", "inner_atoms": 27, "of_which_a_hole_counts_in_the_mean": 3, "shift_eV": {"HSE06": 1.28, "r²SCAN": 1.3, "PBEsol": 1.19}, "Al 2p binding energy from the valence edge of Al₀.₂₅Ga₀.₇₅N, eV": {"HSE06": 72.72, "r²SCAN": 73.29, "PBEsol": 73.49}, "standard_deviation_of_their_initial_state_shifts_in_PBEsol_eV": 0.39, "slope_of_the_layer's_initial_state_shifts_along_z_in_PBEsol_eV_per_nm": 0.51, "part of the line that is screening by the other layers, in the continuum model, eV": -0.08}, {"line": "O 1s", "layer": "amorphous Al₂O₃", "inner_atoms": 40, "of_which_a_hole_counts_in_the_mean": 3, "shift_eV": "the zero", "O 1s binding energy from the valence edge of Al₀.₂₅Ga₀.₇₅N, eV": {"HSE06": 528.96, "r²SCAN": 529.58, "PBEsol": 529.88}, "standard_deviation_of_their_initial_state_shifts_in_PBEsol_eV": 0.44, "slope_of_the_layer's_initial_state_shifts_along_z_in_PBEsol_eV_per_nm": 0.51, "part of the line that is screening by the other layers, in the continuum model, eV": -0.09}], "the_same_atoms_in_the_clean_stack": [{"atom": "Ga144", "place": "0.9 Å into the Al₀.₂₅Ga₀.₇₅N from interface 1", "bonds_angstrom": {"H159": 1.541, "N135": 1.971, "N126": 1.975, "N130": 1.982}, "iao_charge": 0.66, "Ga 2p shift, eV": {"HSE06": -0.21, "r²SCAN": -0.19, "PBEsol": -0.2}, "parts_of_PBEsol's_shift_eV": {"initial_state": -0.18, "final_state": -0.02}}, {"atom": "Al199", "place": "1.8 Å into the amorphous Al₂O₃ from interface 1", "bonds_angstrom": {"O261": 1.729, "O272": 1.798, "O160": 1.813, "O163": 1.874}, "iao_charge": 1.33, "Al 2p shift, eV": {"HSE06": 1.18, "r²SCAN": 1.19, "PBEsol": 1.08}, "parts_of_PBEsol's_shift_eV": {"initial_state": 0.45, "final_state": 0.63}}, {"atom": "O160", "place": "0.8 Å into the amorphous Al₂O₃ from interface 1", "bonds_angstrom": {"Al199": 1.813, "Al279": 1.863, "Ga145": 1.868}, "bond_angles_degrees": [116, 120, 124], "iao_charge": -0.83, "O 1s shift, eV": {"HSE06": 0.09, "r²SCAN": 0.06, "PBEsol": 0.05}, "parts_of_PBEsol's_shift_eV": {"initial_state": 0.42, "final_state": -0.37}}], "with_the_defect": [{"charge": "0", "net_spin_moment_mu_B": 0, "Fermi levels at which our DFT code's HSE06 has it lowest of the charges that stayed at the defect, in eV over the valence edge of Al₀.₂₅Ga₀.₇₅N where that layer comes nearest, in a gap of 3.71 eV": [0.0, 3.71], "place": "0.3 Å into the amorphous Al₂O₃ from interface 1", "new_bonds_angstrom": {"Ga144–O286": 1.84, "Al199–O286": 1.96, "O286–H287": 0.96}, "atoms_with_a_hole": [{"atom": "O286", "which": "added", "place": "0.7 Å into the amorphous Al₂O₃ from interface 1", "bonds_angstrom": {"H287": 0.957, "Ga144": 1.838, "Al199": 1.959}, "bond_angles_degrees": [110, 115, 134], "iao_charge": -0.73, "O 1s shift, eV": {"HSE06": 1.07, "r²SCAN": 1.03, "PBEsol": 0.93}, "parts_of_PBEsol's_shift_eV": {"initial_state": 0.78, "final_state": 0.15}}, {"atom": "Ga144", "which": "bonded to the added O", "place": "1.1 Å into the Al₀.₂₅Ga₀.₇₅N from interface 1", "bonds_angstrom": {"O286": 1.838, "N130": 1.935, "N126": 1.936, "N135": 1.936}, "iao_charge": 0.94, "Ga 2p shift, eV": {"HSE06": 0.23, "r²SCAN": 0.22, "PBEsol": 0.19}, "parts_of_PBEsol's_shift_eV": {"initial_state": -0.04, "final_state": 0.23}, "change_eV": {"HSE06": 0.44, "r²SCAN": 0.4, "PBEsol": 0.39}, "parts_of_PBEsol's_change_eV": {"initial_state": 0.15, "final_state": 0.24}}, {"atom": "Al199", "which": "bonded to the added O", "place": "1.7 Å into the amorphous Al₂O₃ from interface 1", "bonds_angstrom": {"O261": 1.779, "O272": 1.862, "O160": 1.868, "O163": 1.918, "O286": 1.959}, "iao_charge": 1.31, "Al 2p shift, eV": {"HSE06": 1.12, "r²SCAN": 1.13, "PBEsol": 1.01}, "parts_of_PBEsol's_shift_eV": {"initial_state": 0.37, "final_state": 0.64}, "change_eV": {"HSE06": -0.06, "r²SCAN": -0.06, "PBEsol": -0.08}, "parts_of_PBEsol's_change_eV": {"initial_state": -0.08, "final_state": 0.0}}, {"atom": "O160", "which": "3.0 Å from the defect's centre", "place": "0.8 Å into the amorphous Al₂O₃ from interface 1", "bonds_angstrom": {"Al279": 1.836, "Ga145": 1.852, "Al199": 1.868}, "bond_angles_degrees": [115, 121, 122], "iao_charge": -0.83, "O 1s shift, eV": {"HSE06": -0.26, "r²SCAN": -0.28, "PBEsol": -0.27}, "parts_of_PBEsol's_shift_eV": {"initial_state": 0.08, "final_state": -0.35}, "change_eV": {"HSE06": -0.35, "r²SCAN": -0.34, "PBEsol": -0.32}, "parts_of_PBEsol's_change_eV": {"initial_state": -0.34, "final_state": 0.02}}], "near_atoms_angstrom": {"O286": [0.01, 0.37, 0.42], "H287": [0.14, -0.41, 0.97], "Ga144": [-0.15, 0.04, -1.38], "Al199": [0.3, 1.99, 1.48], "N135": [1.22, -1.27, -1.77], "N130": [0.34, 1.83, -1.91], "N126": [-1.98, -0.48, -1.76], "O272": [0.3, 0.61, 2.73], "O160": [-1.13, 2.75, 0.55], "O163": [2.0, 2.29, 0.64], "Al148": [2.03, 2.25, -1.17], "O165": [1.06, -3.17, 0.61], "Ga145": [-1.04, 3.05, -1.28], "Al147": [-2.4, -2.25, -1.22], "Al271": [-1.4, 0.39, 3.31], "Al186": [1.77, -0.29, 3.21], "O176": [1.46, -1.98, 2.93], "Ga120": [1.21, -1.28, -3.74], "Al115": [0.31, 1.79, -3.79], "Ga111": [-1.95, -0.5, -3.74], "N99": [-0.15, 0.02, -4.32]}, "PBEsol's initial-state changes of the near atoms' lines, with no hole, eV": {"Ga144 2p": 0.15, "Al199 2p": -0.08, "N135 1s": 0.18, "N130 1s": 0.06, "N126 1s": 0.17, "O272 1s": -0.31, "O160 1s": -0.34, "O163 1s": -0.34, "Al148 2p": -0.03, "O165 1s": 0.11, "Ga145 2p": -0.05, "Al147 2p": 0.08, "Al271 2p": -0.19, "Al186 2p": -0.14, "O176 1s": 0.12, "Ga120 2p": 0.11, "Al115 2p": 0.03, "Ga111 2p": 0.1, "N99 1s": 0.12}}], "agreement_of_the_functionals_on_the_changes": {"margin": 0.1, "all methods": {"on_each_atom's_sign": {"agree": 2, "disagree": 0, "too_close_to_tell": 1}, "on_each_pair's_order": {"agree": 3, "disagree": 0}}, "r²SCAN against HSE06": {"on_each_atom's_sign": {"agree": 2, "disagree": 0, "too_close_to_tell": 1}, "on_each_pair's_order": {"agree": 3, "disagree": 0}, "mean_difference": -0.01, "mean_absolute_difference_as_percent_of_the_mean_size": 5.9, "mean_absolute_difference_in_changes_between_atoms_as_percent_of_their_mean_size": 6.3}, "PBEsol against HSE06": {"on_each_atom's_sign": {"agree": 2, "disagree": 0, "too_close_to_tell": 1}, "on_each_pair's_order": {"agree": 3, "disagree": 0}, "mean_difference": -0.0133, "mean_absolute_difference_as_percent_of_the_mean_size": 11.8, "mean_absolute_difference_in_changes_between_atoms_as_percent_of_their_mean_size": 10.1}}, "median minutes for one hole on 32 CPUs, with each functional starting from the last one's orbitals": {"PBEsol": 5.3, "r²SCAN": 5.5, "HSE06": 44.6}, "run_times": ["single points of the ground state in VASP, in PBEsol, then r²SCAN, then HSE06, 2 runs (285 to 286 atoms): 2,915 to 3,590 s each on 32 vCPUs (AMD EPYC).", "single points with a core hole in VASP, in PBEsol, then r²SCAN, then HSE06, 15 runs (285 to 286 atoms): 2,008 to 20,908 s each on 32 vCPUs (AMD EPYC, Intel Xeon)."]}